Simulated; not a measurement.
{"formula": "Ra2YCo3O7", "space_group": "P2/m", "property": "Bader charges", "method": {"name": "r²SCAN+U (U = 2.3 eV on Co), with Bader's analysis of the density", "program": "our DFT code", "known_error": "In our tests on over 100 crystals, our DFT code's and VASP's mean charges of an element differed by 0.01 e in the median, and by about 0.3 e at most, in perchlorates, where our DFT code's match a calculation with all the electrons."}, "notes": ["Sites are numbered by element in the order of the structure's list, and are given only where an element's atoms differ by 0.05 e or more.", "A Bader charge is not an oxidation state: in a salt it's usually smaller, and in an alloy it also counts how the atoms share the space.", "Our own script averages the atoms' charges, and gives any maximum of the density on a bond between two like atoms of a non-metal or metalloid to those atoms.", "Electrons between the atoms, as in an electride, count as an atom's unless the density has a maximum there.", "The values leave out spin–orbit coupling.", "The remaining notes are on the crystal's structure and ground state.", "Nearly all the compounds of Ra from which the hull is built are copies of like elements' compounds, so a missing competing phase is likelier than usual.", "r²SCAN+U can choose the wrong magnetic order, or give one to a crystal that really has none.", "With a U, an order of the d orbitals can distort a crystal far more than it really does."], "caution": "The crystal's structure or ground state is in some doubt; see the notes after the results.", "values": {"mean_charges_e": {"Ra": 1.58, "Y": 2.25, "Co": 1.31, "O": -1.33}, "charges_of_unlike_sites_e": {"Co1": 1.24, "Co2": 1.34, "O1": -1.26, "O2": -1.36, "O3": -1.36, "O4": -1.32}, "mean_basin_volumes_Å3": {"Ra": 24.4, "Y": 12.2, "Co": 10.7, "O": 12.6}}, "structure": {"cell": {"a": 3.969, "b": 3.945, "c": 11.604, "beta": 90.42}, "sites": [["Ra", "2m", 0.0086, 0, 0.3178], ["Y", "1a", 0, 0, 0], ["Co", "1h", 0.5, 0.5, 0.5], ["Co", "2n", 0.4971, 0.5, 0.849], ["O", "1f", 0, 0.5, 0.5], ["O", "2m", 0.4974, 0, 0.8785], ["O", "2n", 0.0024, 0.5, 0.1207], ["O", "2n", 0.4949, 0.5, 0.6615]], "relaxed_in": "r²SCAN+U (U = 2.3 eV on Co)", "starting_structure": "a guess, made by putting other elements into another crystal's structure, with its cell estimated from like compounds, by learned potentials and a fit to DFT's volumes"}, "ground_state": {"method": "r²SCAN+U", "program": "our DFT code", "energy_above_hull_meV_per_atom": 63, "magnetic_order": "ferrimagnetic", "kind_of_order_is_decided_in_this_method": false}, "notes_on_the_results": {"notes": ["The remaining notes are on the crystal's structure and ground state.", "The crystal's structure is within 0.1 Å of space group Pmmm.", "The crystal's relaxation began in space group Pmmm with 13 atoms in the primitive cell, and didn't keep that symmetry.", "The magnetic order is undecided, since the lowest states are too close to rank with confidence.", "The crystal comes out as a metal with its U, which suits insulators: a U favours moments, and an order of charges or orbitals that would open a gap can be missed."]}, "run_times": {"this_property": ["Our DFT code, r²SCAN+U single point with Bader charges (13 atoms, 560 k-points, spin-polarised): 9.4 min on 16 vCPUs (Intel Xeon)."]}}